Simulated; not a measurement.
{"molecule": "SiMe2(NMe2)2", "what": "How bis(dimethylamino)dimethylsilane ionises, takes up an electron and breaks into ions, in the gas", "formula": "C6H18N2Si", "ligands": {"Me": "methyl", "NMe2": "dimethylamido"}, "about": "Each species is calculated as one molecule in vacuum, in its lowest form found. Molecules are chosen to fill series, and some have never been made.", "series": ["The ions of Si(NMe2)2X2, in the gas", "The ions of SiMe2X2, in the gas", "The ions of SiMeₙ(NMe2)2, in the gas", "The ions of SiMe₄₋ₙ(NMe2)ₙ, in the gas", "The ions of SiMe2(NMe2)ₙ, in the gas", "Ions by the loss of X from Si(NMe2)2X2, in the gas", "Ions by the loss of Me from SiMe2X2, in the gas", "Ions by the loss of Me from SiMe₄₋ₙ(NMe2)ₙ, in the gas", "Ions by the loss of Me from SiMe2(NMe2)ₙ, in the gas", "Ions by the loss of NMe2 from Si(NMe2)2X2, in the gas", "Ions by the loss of X from SiMe2X2, in the gas", "Ions by the loss of NMe2 from SiMeₙ(NMe2)2, in the gas", "Ions by the loss of NMe2 from SiMe₄₋ₙ(NMe2)ₙ, in the gas"], "method": {"program": "PySCF 2.15.1, with density fitting. Our own code converges most of its orbitals, by direct minimisation, moves the atoms, and does some of its sums in a faster order.", "structures": "Relaxed in ωB97X-D3(BJ) and def2-TZVP (def2-SVP on C and H past 12 atoms), with core potentials beyond Kr, and with diffuse s and p functions for an anion. Differences of its forces gave the harmonic vibrations. Hirshfeld's charges and spins rest on spherical, spin-restricted Hartree–Fock atoms in their ground configurations, with fractional fillings.", "search": "A neutral's shapes, conformers and spins were searched with the learned potential OrbMol-v2, and then with DFT. Each ion was relaxed in its likely spins, first in def2-SVP, from the neutral's structure, from forms that the potential proposed and, with up to 8 atoms, from stretched and bent ones. NMe2⁺ also started with a hydrogen moved on to the radical's N, O or S. An ion is given in the lowest form that any start reached, even if its bonds changed. Other isomers weren't searched for, and may lie lower.", "energies": "Differences of single points on those structures, with all electrons and scalar relativity (X2C), in x2c-TZVPPall with diffuse s, p and d functions (on H, x2c-TZVPall with a diffuse s). Each electronic state is the lowest found in ωB97X-D3(BJ), and the other methods start from it. Open shells are unrestricted, and so is a singlet where that was found to lower it. The main method is ωB97M-V, whose VV10 term is added after convergence, and B2GP-PLYP is a double hybrid. Each species has the spin that is lowest in ωB97M-V, unless all three other functionals put another lower. PBE0, and r²SCAN more so, tend to spread a hole or an extra electron too widely, which makes such ions too stable. An anion counts only if it holds its electron, in ωB97M-V and at its own structure, since the energy of one that doesn't depends on the basis.", "CCSD(T)": "On BHandHLYP's determinant of the same state, in x2c-QZVPPall with diffuse s to f functions (on H, x2c-TZVPPall with diffuse s and p). The empty orbitals are cut to the natural ones with fillings over about 10⁻⁴, and MP2 adds the rest. The valence is correlated, with the outer core of groups 1 to 12 and the filled d shell of groups 13 and 14. It isn't extrapolated to a complete basis.", "shared_terms": "Every method's value includes the same spin–orbit shift, from two-component X2C with Boettger's screening, in a split-valence basis, with 30% exact and 70% non-collinear Slater exchange, whose spin part is scaled where a transition metal's spin would otherwise change. In tests that scaling itself lowered a state by up to 0.14 eV (2% of an ionisation energy), and which states had it isn't recorded. The shift can also miss much of a degenerate level's lowering, which matters most in small radicals of heavy metals. Adiabatic values and thresholds are for 0 K, with the same unscaled zero-point energies. Vertical ones have none. An affinity is positive where the anion lies below the neutral.", "neutrals_whose_search_was_refined_in_PBE0-D3(BJ)_in_dft": ["SiMe2(NMe2)2", "SiMe(NMe2)2", "CH3", "SiMe2(NMe2)", "NMe2"]}, "checks_against_measurements": ["On 58 measured vertical ionisation energies of main-group molecules (all closed-shell, and mostly halides, hydrides and organics), ωB97M-V is off by a mean of 0.14 eV (1.3%), which passes the limit of 3% that was set beforehand, as do its trends. It had no case like this one, so this counts as unchecked.", "On 34 measured adiabatic ionisation energies of main-group molecules (mostly small hydrides, halides and alkyls, and none of Ga, In, Sn or Zn), ωB97M-V is off by a mean of 0.16 eV (1.6%), which passes the limit of 3% that was set beforehand, as do its trends. It had no case like this one, so this counts as unchecked.", "On 16 measured thresholds of dissociative ionisation (of halomethanes, three hydrides and three carbonyls), ωB97M-V is off by a mean of 0.25 eV (2.1%), which passes the limit of 3% that was set beforehand, as do its trends. It had no case like this one, so this counts as unchecked.", "Vertical affinities and the other thresholds have no check of their own."], "check_of_the_search": "120 of these molecules, of up to 25 atoms, were drawn at random and calculated again from other starts, with twice the search. Of 63 main-group ones, 59 kept their ionisation energies and adiabatic affinity within 0.05 eV (about 0.5% of an ionisation energy), and in 1 a value changed by over 0.2 eV or only one search found the ion. Of 57 with a transition metal, 54 kept their ionisation energies and adiabatic affinity within 0.05 eV (about 0.5% of an ionisation energy), and in none a value changed by over 0.2 eV or only one search found the ion.", "check_in_a_second_code": "Psi4 1.11 repeated ωB97M-V's single points for 56 small molecules drawn at random, from its own first guess and with no search for the electronic state. Of 99 adiabatic ionisation energies and affinities, 88 agree within 0.02 eV (about 0.2% of an ionisation energy, or 1% of an affinity), and 9 differ by over 0.1 eV. In 8 of those Psi4's total energies are the higher, as they would be if it stopped in a higher state. The median difference is 0.3 meV. ", "ionisation": {"vertical_ionisation_energy": {"eV": {"ωB97M-V": 7.98, "PBE0-D3(BJ)": 7.57, "r²SCAN-D4": 7.3, "B2GP-PLYP-D3(BJ)": 7.97, "CCSD(T)": 8.07}, "agreement": "They agree on its sign, and span 0.77 eV (10% of ωB97M-V's).", "of_which_eV": {"spin–orbit": 0.0}}, "adiabatic_ionisation_energy": {"eV": {"ωB97M-V": 7.32, "PBE0-D3(BJ)": 7.01, "r²SCAN-D4": 6.81, "B2GP-PLYP-D3(BJ)": 7.18, "CCSD(T)": 7.35}, "agreement": "They agree on its sign, and span 0.54 eV (7% of ωB97M-V's).", "of_which_eV": {"zero-point": -0.01, "spin–orbit": 0.0}}, "the_ion's_relaxation_from_the_neutral's_structure_in_ωB97M-V_eV": -0.64, "the_orbital_that_is_emptied_in_ωB97M-V": {"percent_on": {"N 2p": 68, "H 1s": 17, "C 2p": 10}, "rms_radius_Å": 1.8, "without_that_electron_it_is_a": "doublet"}}, "attachment": {"notes": ["At the neutral's structure, SiMe2(NMe2)2⁻ isn't bound in these calculations, so no vertical affinity is given.", "No form of SiMe2(NMe2)2⁻ was found that holds its electron and lies less than 1 eV above SiMe2(NMe2)2, in ωB97X-D3(BJ) and without zero-point energy."]}, "breaking": {"a_threshold_is": "The least energy that an electron has to bring, for two parts at rest in their lowest forms. An ion can appear later than that, since no barrier or rate of breaking is calculated, and attachment happens only at the molecule's resonances, which aren't calculated either. A negative threshold means that the step gives out energy. To break a bond into neutrals or an ion pair, an electron usually has to excite the molecule first, which can take several eV more than the energy given. Only the breaks that are listed were calculated, and another, such as one within a ligand or the loss of H2 or HX, may need less.", "breaks": [{"parts": [{"species": "SiMe(NMe2)2", "name": "bis(dimethylamido)(methyl)silicon", "spins": {"SiMe(NMe2)2": "doublet", "SiMe(NMe2)2⁺": "singlet", "SiMe(NMe2)2⁻": "singlet"}, "in_ωB97M-V_eV": {"adiabatic ionisation energy": 5.0, "adiabatic electron affinity": 1.03}}, {"species": "CH3", "name": "methyl radical", "spins": {"CH3": "doublet", "CH3⁺": "singlet", "CH3⁻": "singlet"}, "in_ωB97M-V_eV": {"adiabatic ionisation energy": 9.74, "adiabatic electron affinity": 0.05}}], "thresholds": [{"bond dissociation energy at 0 K": "SiMe2(NMe2)2 → SiMe(NMe2)2 + CH3", "eV": {"ωB97M-V": 4.02, "PBE0-D3(BJ)": 3.77, "r²SCAN-D4": 3.57, "B2GP-PLYP-D3(BJ)": 3.83, "CCSD(T)": 3.92}, "agreement": "They agree on its sign, and span 0.45 eV (11% of ωB97M-V's).", "of_which_eV": {"zero-point": -0.21, "spin–orbit": 0.0}}, {"dissociative ionisation": "e⁻ + SiMe2(NMe2)2 → SiMe(NMe2)2⁺ + CH3 + 2 e⁻", "eV": {"ωB97M-V": 9.02, "PBE0-D3(BJ)": 8.96, "r²SCAN-D4": 8.8, "B2GP-PLYP-D3(BJ)": 8.88, "CCSD(T)": 9.0}, "agreement": "They agree on its sign, and span 0.22 eV (2% of ωB97M-V's).", "of_which_eV": {"zero-point": -0.12, "spin–orbit": 0.0}, "dissociation_energy_of_SiMe2(NMe2)2⁺_into_these_in_ωB97M-V_eV": 1.7}, {"dissociative ionisation": "e⁻ + SiMe2(NMe2)2 → SiMe(NMe2)2 + CH3⁺ + 2 e⁻", "eV": {"ωB97M-V": 13.75, "PBE0-D3(BJ)": 13.76, "r²SCAN-D4": 13.73, "B2GP-PLYP-D3(BJ)": 13.61, "CCSD(T)": 13.72}, "agreement": "They agree on its sign, and span 0.15 eV (1% of ωB97M-V's).", "of_which_eV": {"zero-point": -0.17, "spin–orbit": 0.0}, "dissociation_energy_of_SiMe2(NMe2)2⁺_into_these_in_ωB97M-V_eV": 6.43}, {"dissociative attachment": "e⁻ + SiMe2(NMe2)2 → SiMe(NMe2)2⁻ + CH3", "eV": {"ωB97M-V": 2.99, "PBE0-D3(BJ)": 2.98, "r²SCAN-D4": 2.8, "B2GP-PLYP-D3(BJ)": 2.99, "CCSD(T)": 2.93}, "agreement": "They agree on its sign, and span 0.19 eV (6% of ωB97M-V's).", "of_which_eV": {"zero-point": -0.31, "spin–orbit": 0.0}}, {"dissociative attachment": "e⁻ + SiMe2(NMe2)2 → SiMe(NMe2)2 + CH3⁻", "eV": {"ωB97M-V": 3.96, "PBE0-D3(BJ)": 3.84, "r²SCAN-D4": 3.7, "B2GP-PLYP-D3(BJ)": 3.88, "CCSD(T)": 3.86}, "agreement": "They agree on its sign, and span 0.26 eV (7% of ωB97M-V's).", "of_which_eV": {"zero-point": -0.24, "spin–orbit": 0.0}}, {"ion pair": "e⁻ + SiMe2(NMe2)2 → SiMe(NMe2)2⁺ + CH3⁻ + e⁻", "eV": {"ωB97M-V": 8.96, "PBE0-D3(BJ)": 9.04, "r²SCAN-D4": 8.93, "B2GP-PLYP-D3(BJ)": 8.92, "CCSD(T)": 8.95}, "agreement": "They agree on its sign, and span 0.12 eV (1% of ωB97M-V's).", "of_which_eV": {"zero-point": -0.15, "spin–orbit": 0.0}}]}, {"parts": [{"species": "SiMe2(NMe2)", "name": "(dimethylamido)dimethylsilicon", "spins": {"SiMe2(NMe2)": "doublet", "SiMe2(NMe2)⁺": "singlet", "SiMe2(NMe2)⁻": "singlet"}, "in_ωB97M-V_eV": {"adiabatic ionisation energy": 5.31, "adiabatic electron affinity": 0.91}}, {"species": "NMe2", "name": "dimethylaminyl radical", "spins": {"NMe2": "doublet", "NMe2⁺": "singlet", "NMe2⁻": "singlet"}, "in_ωB97M-V_eV": {"adiabatic ionisation energy, to NMe2⁺ (rearranged)": 5.76, "adiabatic electron affinity": 0.47}, "notes": ["NMe2⁺ has 1 stretched or broken C–H bond (1.97 Å) and 1 new N–H contact at a bonding distance (1.02 Å).", "In the search's def2-SVP, the lowest form with the neutral's bonds is a triplet 3.2 eV higher, which may not be a minimum."]}], "thresholds": [{"bond dissociation energy at 0 K": "SiMe2(NMe2)2 → SiMe2(NMe2) + NMe2", "eV": {"ωB97M-V": 4.17, "PBE0-D3(BJ)": 3.88, "r²SCAN-D4": 3.72, "B2GP-PLYP-D3(BJ)": 4.08, "CCSD(T)": 4.16}, "agreement": "They agree on its sign, and span 0.45 eV (11% of ωB97M-V's).", "of_which_eV": {"zero-point": -0.16, "spin–orbit": 0.0}}, {"dissociative ionisation": "e⁻ + SiMe2(NMe2)2 → SiMe2(NMe2)⁺ + NMe2 + 2 e⁻", "eV": {"ωB97M-V": 9.48, "PBE0-D3(BJ)": 9.36, "r²SCAN-D4": 9.24, "B2GP-PLYP-D3(BJ)": 9.45, "CCSD(T)": 9.59}, "agreement": "They agree on its sign, and span 0.35 eV (4% of ωB97M-V's).", "of_which_eV": {"zero-point": -0.12, "spin–orbit": 0.0}, "dissociation_energy_of_SiMe2(NMe2)2⁺_into_these_in_ωB97M-V_eV": 2.16}, {"dissociative ionisation": "e⁻ + SiMe2(NMe2)2 → SiMe2(NMe2) + NMe2⁺ (rearranged) + 2 e⁻", "eV": {"ωB97M-V": 9.93, "PBE0-D3(BJ)": 9.76, "r²SCAN-D4": 9.71, "B2GP-PLYP-D3(BJ)": 9.81, "CCSD(T)": 9.89}, "agreement": "They agree on its sign, and span 0.22 eV (2% of ωB97M-V's).", "of_which_eV": {"zero-point": -0.02, "spin–orbit": 0.0}, "dissociation_energy_of_SiMe2(NMe2)2⁺_into_these_in_ωB97M-V_eV": 2.6}, {"dissociative attachment": "e⁻ + SiMe2(NMe2)2 → SiMe2(NMe2)⁻ + NMe2", "eV": {"ωB97M-V": 3.26, "PBE0-D3(BJ)": 3.18, "r²SCAN-D4": 3.06, "B2GP-PLYP-D3(BJ)": 3.34, "CCSD(T)": 3.27}, "agreement": "They agree on its sign, and span 0.28 eV (9% of ωB97M-V's).", "of_which_eV": {"zero-point": -0.25, "spin–orbit": 0.0}}, {"dissociative attachment": "e⁻ + SiMe2(NMe2)2 → SiMe2(NMe2) + NMe2⁻", "eV": {"ωB97M-V": 3.7, "PBE0-D3(BJ)": 3.48, "r²SCAN-D4": 3.32, "B2GP-PLYP-D3(BJ)": 3.62, "CCSD(T)": 3.65}, "agreement": "They agree on its sign, and span 0.38 eV (10% of ωB97M-V's).", "of_which_eV": {"zero-point": -0.24, "spin–orbit": 0.0}}, {"ion pair": "e⁻ + SiMe2(NMe2)2 → SiMe2(NMe2)⁺ + NMe2⁻ + e⁻", "eV": {"ωB97M-V": 9.01, "PBE0-D3(BJ)": 8.96, "r²SCAN-D4": 8.84, "B2GP-PLYP-D3(BJ)": 8.98, "CCSD(T)": 9.08}, "agreement": "They agree on its sign, and span 0.24 eV (3% of ωB97M-V's).", "of_which_eV": {"zero-point": -0.2, "spin–orbit": 0.0}}]}], "notes": ["In ωB97M-V the lowest dissociative ionisation here is e⁻ + SiMe2(NMe2)2 → SiMe(NMe2)2⁺ + CH3 + 2 e⁻, at 9.02 eV. It's the lowest in the other methods too.", "In ωB97M-V the lowest dissociative attachment here is e⁻ + SiMe2(NMe2)2 → SiMe(NMe2)2⁻ + CH3, at 2.99 eV. It's the lowest in the other methods too."]}, "structures": [{"species": "SiMe2(NMe2)2", "spin": "singlet", "in_ωB97X-D3(BJ)": {"parts": [{"part": "Si", "count": 1, "Hirshfeld_charge_e": 0.43}, {"part": "Me", "count": 2, "distances_Å": {"Si–C": 1.873}, "Hirshfeld_charge_e": -0.1}, {"part": "NMe2", "count": 2, "distances_Å": {"Si–N": 1.726}, "Hirshfeld_charge_e": -0.12}], "angles_degrees": {"C–Si–C": [108], "C–Si–N": [108, 113], "N–Si–N": [106]}, "zero_point_energy_eV": 6.557, "atoms_Å": "Si 0.000 0.000 0.000; C 1.847 0.135 0.285; H 2.151 1.168 0.516; H 2.370 -0.168 -0.637; H 2.203 -0.519 1.096; C -0.422 -1.799 -0.306; H -0.192 -2.377 0.605; H -1.493 -1.938 -0.527; H 0.159 -2.241 -1.131; C -0.232 0.712 2.707; N -0.803 0.658 1.379; C -2.247 0.784 1.371; H 0.864 0.654 2.665; H -0.591 -0.113 3.356; H -0.497 1.661 3.210; H -2.622 0.761 0.337; H -2.562 1.744 1.822; H -2.743 -0.028 1.939; C -0.699 0.379 -2.693; N -0.543 0.915 -1.359; C -0.446 2.361 -1.332; H -1.602 0.793 -3.180; H 0.164 0.616 -3.349; H -0.810 -0.714 -2.666; H -1.351 2.826 -1.766; H -0.354 2.712 -0.293; H 0.426 2.735 -1.904"}}, {"species": "SiMe2(NMe2)2⁺", "spin": "doublet", "⟨S²⟩_in_ωB97M-V": 0.76, "starts_relaxed": {"by the learned potential": 28, "by DFT": 2}, "in_ωB97X-D3(BJ)": {"parts": [{"part": "Si", "count": 1, "Hirshfeld_charge_e": 0.48, "Hirshfeld_spin": 0.01}, {"part": "Me", "count": 2, "distances_Å": {"Si–C": 1.842}, "Hirshfeld_charge_e": 0.0, "Hirshfeld_spin": 0.0}, {"part": "NMe2", "count": 2, "distances_Å": {"Si–N": 1.764}, "Hirshfeld_charge_e": 0.26, "Hirshfeld_spin": 0.5}], "angles_degrees": {"C–Si–C": [113], "C–Si–N": [112], "N–Si–N": [94]}, "zero_point_energy_eV": 6.545, "atoms_Å": "Si 0.000 0.000 0.000; C -1.598 -0.003 -0.916; H -1.438 -0.444 -1.913; H -2.421 -0.547 -0.435; H -1.925 1.039 -1.068; C 1.334 0.922 -0.874; H 1.489 0.470 -1.867; H 2.305 0.953 -0.362; H 1.003 1.961 -1.035; C -1.384 0.220 2.438; N -0.195 0.543 1.667; C 0.943 0.943 2.474; H -2.225 -0.025 1.779; H -1.195 -0.630 3.119; H -1.664 1.088 3.057; H 0.666 1.815 3.090; H 1.796 1.219 1.843; H 1.247 0.132 3.162; C 1.869 -1.911 0.869; N 0.506 -1.626 0.455; C -0.456 -2.642 0.844; H 2.560 -1.141 0.507; H 1.943 -1.976 1.971; H 2.181 -2.884 0.457; H -0.148 -3.615 0.428; H -1.457 -2.401 0.467; H -0.497 -2.747 1.944"}}], "run_times": ["ωB97X-D3(BJ) relaxations of a neutral species, with its vibrations, and its single points in four functionals and with spin–orbit coupling, and its ions at that structure, its Hartree–Fock orbitals and its dipole in small fields, in PySCF, 3 runs (18 to 27 atoms): 942 to 1,864 s each on 8 vCPUs (AMD EPYC).", "CCSD(T) in a quadruple-zeta basis, in PySCF, 7 runs (23 to 27 atoms): 492 to 7,914 s each on 32 vCPUs (AMD EPYC, Intel Xeon).", "CCSD(T) in a quadruple-zeta basis, in PySCF, with no result as it ran out of memory, 2 runs: 3,758 to 6,305 s each on 32 vCPUs (AMD EPYC, Intel Xeon).", "CCSD(T) in a quadruple-zeta basis, in PySCF, 2 runs (27 atoms): 11,004 to 11,979 s each on 60 vCPUs (Intel Xeon).", "search over the ions' shapes, conformers and spins, with the learned potential OrbMol-v2, 5 runs (4 to 27 atoms): 24 to 135 s each on 4 vCPUs (AMD EPYC, Intel Xeon).", "ωB97X-D3(BJ) relaxations of a cation, with its vibrations, and its single points in four functionals and with spin–orbit coupling, in PySCF, 3 runs (18 to 27 atoms): 275 to 3,111 s each on 8 vCPUs (AMD EPYC).", "ωB97X-D3(BJ) relaxations of an anion, in PySCF (27 atoms): 261 s on 8 vCPUs (AMD EPYC).", "ωB97X-D3(BJ) relaxations of an anion, with its vibrations, and its single points in four functionals and with spin–orbit coupling, in PySCF, 2 runs (18 to 23 atoms): 486 to 1,945 s each on 8 vCPUs (AMD EPYC).", "ωB97X-D3(BJ) relaxations of a neutral species, with its vibrations, and its single points in four functionals and with spin–orbit coupling, and its ions at that structure, its Hartree–Fock orbitals and its dipole in small fields, in PySCF, 2 runs (4 to 9 atoms): 35 to 333 s each on 4 vCPUs (AMD EPYC).", "CCSD(T) in a quadruple-zeta basis, in PySCF, 6 runs (4 to 9 atoms): 9 to 250 s each on 4 vCPUs (AMD EPYC, Intel Xeon).", "ωB97X-D3(BJ) relaxations of a cation, with its vibrations, and its single points in four functionals and with spin–orbit coupling, in PySCF, 2 runs (4 to 9 atoms): 17 to 185 s each on 4 vCPUs (AMD EPYC, Intel Xeon).", "ωB97X-D3(BJ) relaxations of an anion, with its vibrations, and its single points in four functionals and with spin–orbit coupling, in PySCF, 2 runs (4 to 9 atoms): 29 to 236 s each on 4 vCPUs (AMD EPYC).", "CCSD(T) in a quadruple-zeta basis, in PySCF, 6 runs (18 atoms): 258 to 1,859 s each on 16 vCPUs (AMD EPYC, Intel Xeon)."]}